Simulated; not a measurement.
{"formula": "La3Ag2Sn4", "space_group": "C2/m", "property": "electric field gradients and quadrupole couplings", "method": {"name": "r²SCAN", "program": "dft", "known_error": "In our tests on 74 crystals, 83 quadrupole couplings of various elements lay typically 10% from the measured ones, and within 25% four times in five, though small ones can be far off."}, "notes": ["The gradients are for atoms at rest. Vzz is the tensor's principal value of largest size. A coupling is the size of eQVzz/h, for the isotope's tabulated quadrupole moment Q (Stone, IAEA, INDC(NDS)-0833, 2021). A site's number counts its element's sites in the structure's order.", "Spin–orbit coupling is left out, which can move the gradients at and beside Sn. In our tests it moved some heavy elements' by next to nothing, and Bi's in Bi₂Se₃ by over half."], "caution": "Some of these results are doubtful; see the notes after them.", "values": {"sites": {"La1": {"Vzz_1e21_V_per_m2": 1.13, "asymmetry": 0.98, "isotope": "139La", "quadrupole_coupling_size_MHz": 5.64, "highest_NQR_line_MHz": 1.08}, "La2": {"Vzz_1e21_V_per_m2": -1.68, "asymmetry": 0.8, "Vzz_axis": "at 26° to its shortest bond (to Sn)", "isotope": "139La", "quadrupole_coupling_size_MHz": 8.35, "highest_NQR_line_MHz": 1.67}, "Ag": {"Vzz_1e21_V_per_m2": 10.3, "asymmetry": 0.2}, "Sn1": {"Vzz_1e21_V_per_m2": 13.7, "asymmetry": 0.4}, "Sn2": {"Vzz_1e21_V_per_m2": 15.0, "asymmetry": 0.99}}}, "structure": {"cell": {"a": 11.904, "b": 4.793, "c": 9.201, "beta": 105.66}, "sites": [["La", "2a", 0, 0, 0], ["La", "4i", 0.339, 0, 0.33], ["Ag", "4i", 0.3837, 0, 0.7116], ["Sn", "4i", 0.0662, 0, 0.3913], ["Sn", "4i", 0.2946, 0, 0.9515]], "relaxed_in": "r²SCAN", "starting_structure": "a guess, made by putting other elements into a structure that a learned potential had relaxed, and scaling its cell"}, "ground_state": {"method": "r²SCAN", "program": "dft", "energy_above_hull_meV_per_atom": 22, "magnetic_order": "none"}, "notes_on_the_results": {"notes": ["At Ag, Sn1 and Sn2, a coarser mesh of k-points may change the gradient by up to a quarter, or by 0.04 × 10²¹ V/m² where it is small.", "Where the asymmetry is near 1, Vzz's sign and axis say little."]}, "run_times": {"this_property": ["r²SCAN single point with electric field gradients, 2 runs (9 atoms): 34 s (768 k-points) and 1.8 min (1,600 k-points) on 16 vCPUs (Intel Xeon)."]}}